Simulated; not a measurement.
{"formula": "NbNi14Ge", "space_group": "P4/mmm", "property": "altermagnetism and spin splitting", "method": {"name": "r²SCAN", "program": "dft", "known_error": "Its classing of a given order agreed with a second analysis for all 137 antiferromagnets in our tests, so it is as sure as the calculated order and structure."}, "notes": ["The remaining notes are on the crystal's structure and ground state.", "r²SCAN can give a metal moments that are too large, or that the real one lacks, and can choose the wrong order."], "caution": "The crystal's structure or ground state is in some doubt; see the notes after the results.", "structure": {"cell": {"a": 5.012, "c": 7.046}, "sites": [["Nb", "1a", 0, 0, 0], ["Ni", "1b", 0, 0, 0.5], ["Ni", "1d", 0.5, 0.5, 0.5], ["Ni", "2e", 0, 0.5, 0.5], ["Ni", "2f", 0, 0.5, 0], ["Ni", "8r", 0.2525, 0.2525, 0.2574], ["Ge", "1c", 0.5, 0.5, 0]], "relaxed_in": "r²SCAN", "starting_structure": "a calculated one from the Alexandria database"}, "values": {"is_altermagnet": false, "largest_spin_moment_within_a_sphere_μB": 0.96}, "ground_state": {"method": "r²SCAN", "program": "dft", "energy_above_hull_meV_per_atom": 56, "magnetic_order": "antiferromagnetic", "kind_of_order_is_decided_in_this_method": false}, "notes_on_the_results": {"notes": ["In the calculated order, spins are parallel out to 3.58 Å, and opposed in all of the Ni5–Ni5 pairs at 3.63 Å and in none at 4.22 Å. An element's sites are numbered as they come in the structure. The real crystal's pattern can be another.", "It isn't an altermagnet, since a translation takes one spin's atoms to the other's, which makes the two spins' bands the same at every k-point. None of the orders that were searched is one.", "The remaining notes are on the crystal's structure and ground state.", "The magnetic order is undecided, since the lowest states are too close to rank with confidence."]}}